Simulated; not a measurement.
{"formula": "C5H9NO2", "space_group": "P2_12_12_1", "property": "electric field gradients and quadrupole couplings", "method": {"name": "r²SCAN+rVV10", "program": "dft", "known_error": "In our tests on 74 crystals, 83 quadrupole couplings of various elements lay typically 10% from the measured ones, and within 25% four times in five, though small ones can be far off."}, "notes": ["The gradients are for atoms at rest. Vzz is the tensor's principal value of largest size. A coupling is the size of eQVzz/h, for the isotope's tabulated quadrupole moment Q (Stone, IAEA, INDC(NDS)-0833, 2021). A site's number counts its element's sites in the structure's order.", "Our tests had no ²H, and no ¹⁴N in a molecule. Where water or a CH₃, NH₃ or NH₄ group turns, a measured coupling is an average, and can be far smaller.", "The remaining notes are on the crystal's structure and ground state.", "In a crystal of molecules, the gap in r²SCAN+rVV10 was typically 35 to 45% narrower than by G₀W₀ in our tests."], "caution": "Some of these results are doubtful; see the notes after them.", "values": {"sites": {"C1": {"Vzz_1e21_V_per_m2": 3.73, "asymmetry": 0.17}, "C2": {"Vzz_1e21_V_per_m2": 0.85, "asymmetry": 0.73}, "C3": {"Vzz_1e21_V_per_m2": 3.59, "asymmetry": 0.22}, "C4": {"Vzz_1e21_V_per_m2": 3.68, "asymmetry": 0.19}, "C5": {"Vzz_1e21_V_per_m2": 1.01, "asymmetry": 0.71}, "H1": {"Vzz_1e21_V_per_m2": 2.68, "asymmetry": 0.05, "isotope": "2H", "quadrupole_coupling_size_MHz": 0.185, "highest_NQR_line_MHz": 0.141}, "H2": {"Vzz_1e21_V_per_m2": 2.75, "asymmetry": 0.02, "isotope": "2H", "quadrupole_coupling_size_MHz": 0.19, "highest_NQR_line_MHz": 0.143}, "H3": {"Vzz_1e21_V_per_m2": 2.87, "asymmetry": 0.01, "isotope": "2H", "quadrupole_coupling_size_MHz": 0.198, "highest_NQR_line_MHz": 0.149}, "H4": {"Vzz_1e21_V_per_m2": 1.9, "asymmetry": 0.03, "isotope": "2H", "quadrupole_coupling_size_MHz": 0.131, "highest_NQR_line_MHz": 0.099}, "H5": {"Vzz_1e21_V_per_m2": 2.75, "asymmetry": 0.01, "isotope": "2H", "quadrupole_coupling_size_MHz": 0.19, "highest_NQR_line_MHz": 0.143}, "H6": {"Vzz_1e21_V_per_m2": 2.52, "asymmetry": 0.11, "isotope": "2H", "quadrupole_coupling_size_MHz": 0.174, "highest_NQR_line_MHz": 0.135}, "H7": {"Vzz_1e21_V_per_m2": 2.74, "asymmetry": 0.07, "isotope": "2H", "quadrupole_coupling_size_MHz": 0.189, "highest_NQR_line_MHz": 0.145}, "H8": {"Vzz_1e21_V_per_m2": 2.74, "asymmetry": 0.05, "isotope": "2H", "quadrupole_coupling_size_MHz": 0.189, "highest_NQR_line_MHz": 0.144}, "H9": {"Vzz_1e21_V_per_m2": 2.82, "asymmetry": 0.01, "isotope": "2H", "quadrupole_coupling_size_MHz": 0.195, "highest_NQR_line_MHz": 0.147}, "O1": {"Vzz_1e21_V_per_m2": -12.1, "asymmetry": 0.54, "isotope": "17O", "quadrupole_coupling_size_MHz": 7.48, "highest_NQR_line_MHz": 2.14}, "O2": {"Vzz_1e21_V_per_m2": -12.8, "asymmetry": 0.48, "isotope": "17O", "quadrupole_coupling_size_MHz": 7.95, "highest_NQR_line_MHz": 2.29}, "N": {"Vzz_1e21_V_per_m2": 3.52, "asymmetry": 0.95, "Vzz_axis": "at 89° to the line to its nearest atom, an H", "isotope": "14N", "quadrupole_coupling_size_MHz": 1.74, "highest_NQR_line_MHz": 1.72}}}, "structure": {"cell": {"a": 5.252, "b": 8.796, "c": 11.253}, "sites": [["C", "4a", 0.1225, 0.014, 0.2799], ["C", "4a", 0.1449, 0.5582, 0.983], ["C", "4a", 0.1584, 0.5473, 0.1943], ["C", "4a", 0.2055, 0.5849, 0.5146], ["C", "4a", 0.1857, 0.6591, 0.0915], ["H", "4a", -0.0063, 0.0756, 1.0123], ["H", "4a", 0.0564, 0.0313, 0.5294], ["H", "4a", 0.0524, 0.7531, 0.0997], ["H", "4a", 0.0196, 0.5976, 0.6784], ["H", "4a", 0.1213, 0.2948, 0.5931], ["H", "4a", 0.2012, 0.3093, 0.1779], ["H", "4a", 0.2171, 0.3105, 0.9778], ["H", "4a", 0.2437, 0.4116, 0.7731], ["H", "4a", 0.2121, 0.6105, 0.901], ["O", "4a", 0.2072, 0.8867, 0.313], ["O", "4a", 0.2511, 0.8824, 0.7315], ["N", "4a", 0.2105, 0.592, 0.6486]], "relaxed_in": "r²SCAN+rVV10", "starting_structure": "a measured one from the Crystallography Open Database"}, "ground_state": {"method": "r²SCAN+rVV10", "program": "dft", "energy_above_hull_meV_per_atom": 113, "magnetic_order": "none"}, "notes_on_the_results": {"notes": ["By Löwdin's projections, N's p orbital along the axis of Vzz holds 1.21 electrons, and the two across it 1.38 each on average. These counts move charge from anions to cations, so they compare only between sites with like neighbours, and to about 0.03 electron. In our tests an imbalance of under 0.2 electron followed the gradient poorly.", "Where the asymmetry is near 1, Vzz's sign and axis say little."]}, "run_times": {"this_property": ["r²SCAN+rVV10 single point with electric field gradients (68 atoms, 90 k-points): 39 s on 16 vCPUs (Intel Xeon).", "r²SCAN+rVV10 single point (68 atoms, 90 k-points): 26 s on 16 vCPUs (AMD EPYC).", "Together these used 17 vCPU-minutes."]}}